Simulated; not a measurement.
{"material": "amorphous In₁₀Ge₅S₈₅", "family": "infrared chalcogenide glasses", "design": {"base": "S", "second": "Ge", "second_percent": 5, "third": "In", "third_percent": 10, "fourth": null, "fourth_percent": 0}, "nominal_atomic_percent": {"Ge": 5.0, "In": 10.0, "S": 85.0}, "method": "A learned potential (a NEP) made 4 melts of about 100 atoms at 1400 K. The DFT code then cooled them on r²SCAN+rVV10's own forces, from 1200 to 300 K at 14 K/ps under 0.3 GPa, at Γ, with large-core PAW datasets, a cutoff of 300 eV, a smearing of 0.15 eV, steps of 7 fs and a loose convergence of the electrons. It then relaxed the atoms and the volume at 0 K, with its usual datasets. The load was chosen to bring six trial glasses near their measured densities when a learned potential cooled them. So fast a quench leaves more disorder than a real glass has, and the composition may really crystallise or unmix. The DFT code calculated the cells in r²SCAN+rVV10 at Γ, without spin. A cell counts as relaxed if no force is over 0.15 eV/Å. A learned potential proposes how the ions follow a strain or a field, and directions in which it slides are pinned. That can leave one cell's modulus a fifth too high. The moduli are Voigt's averages, an upper bound. Neighbours are counted within 0.4 Å of the sum of their covalent radii but not across four-membered rings, and their means are over the atoms. The mean bond length averages each kind of bond's median. The formation energy is from the elements' crystals, in the same build and at the same cutoff but on their own k-meshes, with no correction. The electrons' responses are plain r²SCAN's. ε∞ and the Born charges are by perturbation theory, on a shifted 2×2×2 mesh. The spectrum is the DFT code's, of independent electrons on a 2×2×2 mesh, with the empty bands raised by HSE06's shift. Tauc's line is fitted where α is 100,000 to 400,000 per cm. The index is at 1550 nm, from that spectrum alone. The index leaves out the defects' absorption, below the Tauc gap or under 0.25 eV in r²SCAN. From that cut up to the foot of the range of Tauc's fit, or to 0.2 eV above the cut if that is higher, ε₂ is capped by a curve of Tauc's form, (1 − cut/E)², which is scaled to meet the spectrum there, so that ε₂ falls to zero with no step. That shape is a choice. The index's standard error holds the cut and the cap still. A nearly gapless cell's index can be a fifth from the others'. The gap between a cell's HSE06 levels is left out where its gap at Γ in r²SCAN+rVV10 is under 0.25 eV, as such a cell may have a lower state with spin.", "check_against_measurements": "None of these values has been checked against measurements.", "density_g_per_cm3": {"mean": 2.607, "standard_error": 0.019, "cells": 4}, "youngs_modulus_gpa": null, "refractive_index": {"mean": 2.156, "standard_error": 0.01, "cells": 4}, "static_dielectric_constant": {"mean": 6.971, "standard_error": 0.35, "cells": 3}, "tauc_gap_ev": {"mean": 2.195, "standard_error": 0.015, "cells": 4}, "mean_coordination": {"mean": 2.45, "standard_error": 0.013, "cells": 4}, "mean_bond_length_angstrom": {"mean": 2.255, "standard_error": 0.005, "cells": 4}, "formation_energy_ev_per_atom": {"mean": -0.132, "standard_error": 0.006, "cells": 4}, "reuss_lower_bound_on_youngs_modulus_gpa": null, "neighbours": {"Ge": {"S": {"number": 4.0, "median_distance_angstrom": 2.244}}, "In": {"S": {"number": 4.3, "median_distance_angstrom": 2.527}}, "S": {"Ge": {"number": 0.235, "median_distance_angstrom": 2.244}, "In": {"number": 0.506, "median_distance_angstrom": 2.527}, "S": {"number": 1.4, "median_distance_angstrom": 2.061}}}, "spectrum": {"note": "Near and below the gap it includes the defect states that so fast a quench leaves. There one cell's transition can dominate, and so coarse a mesh can exaggerate it.", "photon_energy_ev": [1.2, 1.7, 2.2, 2.7, 3.2, 3.7, 4.2, 4.7, 5.2], "epsilon_2": [0.287, 0.185, 0.143, 0.708, 1.972, 3.452, 4.446, 4.922, 5.077]}, "each_cells_hse06_gap_between_levels_at_gamma_ev": [1.104, 2.5, 2.176, null], "hse06_shift_of_the_spectrum_ev": 0.647, "each_cells_refractive_index": [2.173, 2.128, 2.152, 2.169], "notes_on_the_results": {"why_null": "Values of youngs_modulus_gpa and reuss_lower_bound_on_youngs_modulus_gpa that aren't known to be sound are left out.", "remarks": ["Cell 4 gave no response to a field. Its gap in r²SCAN is under 0.25 eV, at Γ or on a 2×2×2 mesh, which is too narrow for a response to a field.", "HSE06's highest filled and lowest empty levels at Γ may be a defect's.", "HSE06's shift is how much further apart it puts the six levels on each side of the gap, on average, than r²SCAN does.", "Tauc's line is fitted to the cells' mean r²SCAN spectrum of independent electrons, raised by HSE06's shift, where α is 100,000 to 400,000 cm⁻¹.", "The cells that have a spectrum have a mean density of 2.607 g/cm³.", "The index depends on the place and the shape of its cut. With a linear ramp from 0.2 eV below the cut to 0.2 eV above it, in place of the cap, it would be 2.159."]}, "run_times": ["melt and quench on a learned NEP in LAMMPS, and an anneal on PET-MAD-S 1.6, of which only 4 hot melts are used here, 6 runs (100 atoms): 1,281 to 1,359 s each on 4 vCPUs (AMD EPYC).", "r²SCAN+rVV10 dynamics in the DFT code, for one of a quench's four stages, 16 runs (100 atoms): 278 to 492 s each on one H100.", "r²SCAN+rVV10 relaxation, 4 runs (100 atoms): 42 to 96 s each on 8 vCPUs (AMD EPYC).", "r²SCAN optical spectrum and HSE06 levels in the DFT code, 4 runs (100 atoms): 53 to 77 s each on 16 vCPUs (AMD EPYC).", "r²SCAN+rVV10 elastic constants in the DFT code, with the ions' moves proposed by the learned potential PET-MAD-S 1.6, 4 runs (100 atoms): 264 to 420 s each on 16 vCPUs (Intel Xeon).", "r²SCAN response to a field in the DFT code, 3 runs (100 atoms): 14 to 17 s each on one H100.", "r²SCAN+rVV10 force constants in the DFT code, along moves proposed by the learned potential PET-MAD-S 1.6, 3 runs (100 atoms): 119 to 177 s each on 16 vCPUs (AMD EPYC)."]}